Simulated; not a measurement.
{"formula": "Ca2MnIr2", "space_group": "Immm", "property": "Mössbauer parameters", "of": {"nucleus": "193Ir"}, "method": {"name": "r²SCAN", "program": "dft", "known_error": "These runs use the DFT code's usual PAW data, as the ground state did."}, "notes": ["The hyperfine field rests on the calculated magnetic order, leaves out its orbital and dipolar parts, which can be as large, and isn't given as a value. It has hardly been tested at this nucleus, and may be several times off.", "Spin–orbit coupling is left out, which can move the gradients at and beside Ir. In our tests it moved some heavy elements' by next to nothing, and Bi's in Bi₂Se₃ by over half.", "The gradients are those of the magnetic state, whose order, uneven filling of the orbitals or slight distortion can give a site a gradient or an asymmetry that the structure's symmetry forbids.", "Where the asymmetry is near 1, the signs and Vzz's axis say little.", "A range runs over a site's atoms, which the magnetic state makes differ.", "The remaining notes are on the crystal's structure and ground state.", "r²SCAN can give a metal moments that are too large, or that the real one lacks, and can choose the wrong order."], "structure": {"cell": {"a": 4.237, "b": 5.432, "c": 8.996}, "sites": [["Ca", "4i", 0, 0, 0.3006], ["Mn", "2b", 0, 0.5, 0.5], ["Ir", "4g", 0, 0.2648, 0]], "relaxed_in": "r²SCAN", "starting_structure": "a calculated one from the Alexandria database"}, "values": {"sites": {"Ir": {"isomer_shift_mm_per_s": 1.91, "quadrupole_splitting_mm_per_s": -3.77, "Vzz_1e21_V_per_m2": -21.8, "asymmetry": {"from": 0.87, "to": 0.89}, "Vzz_axis": "along b (towards a neighbouring Ir)", "contact_hyperfine_field_T": null}}}, "ground_state": {"method": "r²SCAN", "program": "dft", "energy_above_hull_meV_per_atom": 0, "magnetic_order": "ferrimagnetic"}, "notes_on_the_results": {"notes": ["The parameters are for atoms at rest. Velocities are for the γ ray of 73 keV. The splitting has the sign of eQVzz, for the ground level's tabulated quadrupole moment Q of +751 mb (Stone, IAEA, INDC(NDS)-0833, 2021).", "At Ir the calculation gives a contact hyperfine field of −4.6 to +5.1 T, counted as positive along the crystal's net spin moment.", "By Löwdin's projections in the DFT code, Ir's d orbitals hold 8.22 electrons, and dxy + dx²−y² − (dxz + dyz)/2 − dz² is +0.26, with z along the axis of Vzz. These counts move charge from anions to cations, so they compare only between sites with like neighbours, and to about 0.03 electron. A positive imbalance makes Vzz more positive, but uneven p orbitals, which aren't counted, often outweigh it.", "The isomer shift is against Ir metal, from the density at the nucleus by a straight line that is fitted to the measured shifts of 7 sites. So few sites make the known error itself unsure, and five of them are complex ions, which we calculated in salts of our own choice."]}, "run_times": {"this_property": ["r²SCAN single point with electric field gradients (10 atoms, 2,000 k-points, spin-polarised): 5.3 min on 16 vCPUs (Intel Xeon).", "r²SCAN single point with electric field gradients on a coarser k-mesh as a check (10 atoms, 864 k-points, spin-polarised): 1.7 min on 16 vCPUs (Intel Xeon).", "r²SCAN single point (10 atoms, 432 k-points, spin-polarised): 52 s on 16 vCPUs (AMD EPYC).", "Together these used 2.1 vCPU-hours."]}}